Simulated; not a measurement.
{"defect": "H in place of O", "place": "2.1 Å from the electrode's outer plane at interface 1", "stack": "amorphous HfO₂ and amorphous SiO₂ between TiN(001) electrodes with 1.7 more O per nm²", "series": ["H in place of O, in a stack of amorphous HfO₂ and amorphous SiO₂ between TiN(001) electrodes with 1.7 more O per nm², by its depth", "Impurities in place of O at interface 1, in a stack of amorphous HfO₂ and amorphous SiO₂ between TiN(001) electrodes with 1.7 more O per nm², by the element"], "model": "The clean cell has 311 atoms and an area of 116 Å², with sides of 10.8 and 10.8 Å. It repeats the electrode and the oxide with no vacuum, so it's a shorted capacitor with two interfaces, whose outer planes of metal are 23.0 Å apart. The amorphous HfO₂ lies at interface 1 and reaches 12.2 Å from it, and the amorphous SiO₂ at interface 2. The electrode is 5 atomic planes of rock-salt TiN(001). It has r²SCAN's lattice. The oxide has 2 O atoms beyond its formula for each interface. So thin a glass lies partly in layers along the electrodes. The clean stack has fields of its own, which a charged defect feels: its bands fall towards the boundary between the oxides from both sides, by about 1.2 eV through the SiO₂. The learned potential PET-MAD melted the oxide and cooled it over 19 ps to its bulk's density, with springs that kept the electrode whole, the silica fully bonded and the layers from mixing. r²SCAN took the lowest of 3 such stacks, tried 56 local disturbances on it (none of the last round lowered it by over 0.06 eV), and relaxed its atoms and period. It is one model, and a real interface has many structures. A barrier comes from a straight line through the oxide's inner potentials, extended towards the metal, though in a glass they can bend. ", "method": "Plane-wave PAW DFT, with waves that fade out about a cutoff of 510 eV and end at 561, a shifted 2×2×1 k-mesh and 0.2 eV of Gaussian smearing, extrapolated to none. The meta-GGA r²SCAN relaxed all the atoms. The screened hybrid HSE06, the meta-GGA LAK and the GGA PBEsol are single points on its structures. Each functional's last run had a search for lower electronic states, and a free spin unless a note says otherwise. A hybrid gives the oxide the widest gap of these, and is the least suited to the metal. The learned potential PET-MAD relaxed 14 starts at this site. r²SCAN relaxed 2 of the resulting forms. Before r²SCAN's lowest form was chosen, another learned potential relaxed 64 distortions of the best so far, and r²SCAN relaxed 1 of the new forms that it gave. The lattice is the clean stack's. Every formation energy includes r²SCAN's step to a 4×4×1 mesh, which is +0.00 eV. The oxide's band edges are its bulk's in the same functional, lined up by the potential at its inner atoms. A glass's lie in the tails of its bands. The cell is neutral, so any charge on the defect comes from the electrodes, whose Fermi level sets it. Every value is for this cell's 8.6 × 10¹³ defects per cm², with no correction to a lone defect. Inside the oxide that density favours smaller charges, lowers a positive defect's levels and raises a negative one's. No value has vibrations or temperature.", "known_errors": "Against 10 measured barriers for electrons, in stacks with stoichiometric interfaces, HSE06 was 1.34 eV off on average (42% of their size), mostly too low. That failed our check, as it did no better between like cases than predicting no change. Against 8 measured barriers for electrons, in stacks with oxidised interfaces, HSE06 was 0.80 eV off on average (25% of their size), mostly too low. That failed our check, as it did no better between like cases than predicting no change. A defect's shift of the barrier had the measured sign in 9 of 9 cases in HSE06, as a median over sites, though 7 of those medians were under 0.1 eV. No formation energy or size of a shift was checked. Where this model's barriers differ from a real gate's, a defect inside the oxide can take another charge there, and its energy differs by about its charge times that. In r²SCAN, doubling the cell's area (at one k-point) lowered the formation energies of charged defects inside the oxide by 0.07 to 0.21 eV in HfO₂ (four cases, averaging 3.5% of their mean size) and by 0.4 to 0.5 eV in SiO₂ (three, 23%). It moved two in amorphous Al₂O₃ by −0.1 and +0.7 eV, the second of which had rebuilt the small cell's glass, and two at an interface by up to 0.06 eV. A harder search, from other random starts, agreed within 0.02 eV in 22 of 23 sampled cases, and lowered one O vacancy in a glass by 1.4 eV (23%). Both used only PET-MAD. Further starts from another learned potential lowered 5 of 50 cases by over 0.1 eV, by a median of 0.4 eV (19%) and up to 4.8, and the method says whether this case had those. No search annealed, so a lower form can still be missed, above all in a glass.", "conventions": "A formation energy exchanges atoms with H₂ molecules and O₂ molecules. Edges and peaks count from the Fermi level, and the near atoms' places from the defect, with z rising through the oxide from interface 1 to 2. The barrier runs from the Fermi level to the oxide's conduction edge. The bands' shift fades towards a far electrode because the two are shorted. The barrier's shift follows that of the bands back to the nearer interface, and a positive one raises the electrode's effective work function. A peak is one in the density of Kohn–Sham states on the oxide's atoms near the defect, between −5 and +2.8 eV, and isn't a charge transition level. An orbital of both spins that lay wholly on those atoms would count as two states.", "the_site_in_the_clean_stack_in_r²SCAN": [{"atom": "O181", "bonds_angstrom": ["Hf 1.95", "Ti 2.08", "Hf 2.09"], "bader_charge": -1.32}], "formation_energy_eV": {"HSE06": 5.03, "LAK": 5.31, "r²SCAN": 5.22, "PBEsol": 4.8}, "shift_of_that_barrier_eV": {"HSE06": -0.13, "LAK": -0.13, "r²SCAN": -0.13, "PBEsol": -0.12}, "agreement_of_the_functionals": {"formation_energy": "the same sign in all, with a spread of 0.51 eV, or 10% of its mean size", "shift_of_the_barrier": "the same sign in all, with a spread of 0.01 eV, or 8% of its mean size"}, "relaxed_structure": {"r²SCAN": {"bonds_angstrom": {"H312": {"Hf132": 1.99, "Hf174": 2.12, "Ti110": 2.22}}, "largest_move_of_a_host_atom_angstrom": {"within 5 Å": 0.1, "beyond": 0.07}, "near_atoms_angstrom": {"H312": [0.0, 0.0, 0.0], "Hf132": [1.29, -0.02, 1.52], "Hf174": [-2.1, -0.3, 0.15], "Ti110": [0.12, 0.25, -2.21], "O309": [-1.97, 1.78, 0.05], "O180": [0.16, 1.66, 2.15], "O214": [-1.59, -2.28, -0.05], "N108": [-1.97, -0.17, -2.01], "O232": [2.54, -1.25, 0.02], "N107": [0.48, -1.82, -2.14], "O162": [-2.03, -0.44, 2.27], "N105": [2.14, 0.68, -2.12], "O160": [1.26, -2.04, 2.07], "N120": [-0.32, 2.32, -2.15], "O219": [1.75, 2.8, -0.07], "Ti118": [-1.6, -2.28, -2.12], "Ti109": [2.48, -2.13]}}}, "other_minima_without_the_electronic_search": {"r²SCAN": [{"eV_higher": 0.45, "bonded_to": "two Hf and one Ti"}]}, "electrons": {"HSE06": {"oxide_edges_nearest_the_defect_in_the_clean_stack_eV": {"valence": -4.18}, "those_edges_as_the_layer_of_defects_shifts_them_eV": {"valence": -4.3, "conduction": 1.26}, "peaks_that_it_adds_in_that_gap": "none found", "bader_electrons_gained_by_the_electrode": 0.48, "bader_charges": {"H312": -0.65, "Hf132": 2.68, "Hf174": 2.59, "Ti110": 1.89}, "their_changes_from_the_clean_stack": {"Hf132": -0.06, "Hf174": -0.1, "Ti110": -0.12}, "spin_on_the_near_atoms_muB": 0.0, "shift_of_the_oxide's_bands_eV_by_distance_from_that_interface": {"5 Å": -0.12, "8 Å": -0.12, "11 Å": -0.11, "15 Å": -0.07, "19 Å": -0.03}}, "LAK": {"oxide_edges_nearest_the_defect_in_the_clean_stack_eV": {"valence": -3.49}, "those_edges_as_the_layer_of_defects_shifts_them_eV": {"valence": -3.61, "conduction": 0.97}, "peaks_that_it_adds_in_that_gap": "none found", "bader_electrons_gained_by_the_electrode": 0.49, "bader_charges": {"H312": -0.68, "Hf132": 2.68, "Hf174": 2.62, "Ti110": 1.91}, "their_changes_from_the_clean_stack": {"Hf132": -0.06, "Hf174": -0.09, "Ti110": -0.11}, "spin_on_the_near_atoms_muB": 0.0, "shift_of_the_oxide's_bands_eV_by_distance_from_that_interface": {"5 Å": -0.12, "8 Å": -0.12, "11 Å": -0.11, "15 Å": -0.07, "19 Å": -0.03}}, "r²SCAN": {"oxide_edges_nearest_the_defect_in_the_clean_stack_eV": {"valence": -3.34}, "those_edges_as_the_layer_of_defects_shifts_them_eV": {"valence": -3.46, "conduction": 0.99}, "peaks_that_it_adds_in_that_gap": "none found", "bader_electrons_gained_by_the_electrode": 0.46, "bader_charges": {"H312": -0.65, "Hf132": 2.63, "Hf174": 2.56, "Ti110": 1.84}, "their_changes_from_the_clean_stack": {"Hf132": -0.06, "Hf174": -0.1, "Ti110": -0.11}, "spin_on_the_near_atoms_muB": 0.0, "shift_of_the_oxide's_bands_eV_by_distance_from_that_interface": {"5 Å": -0.12, "8 Å": -0.11, "11 Å": -0.11, "15 Å": -0.07, "19 Å": -0.03}}, "PBEsol": {"oxide_edges_nearest_the_defect_in_the_clean_stack_eV": {"valence": -2.91}, "those_edges_as_the_layer_of_defects_shifts_them_eV": {"valence": -3.01, "conduction": 0.88}, "peaks_that_it_adds_in_that_gap": "none found", "bader_electrons_gained_by_the_electrode": 0.44, "bader_charges": {"H312": -0.61, "Hf132": 2.51, "Hf174": 2.43, "Ti110": 1.74}, "their_changes_from_the_clean_stack": {"Hf132": -0.07, "Hf174": -0.1, "Ti110": -0.11}, "spin_on_the_near_atoms_muB": 0.0, "shift_of_the_oxide's_bands_eV_by_distance_from_that_interface": {"5 Å": -0.1, "8 Å": -0.1, "11 Å": -0.1, "15 Å": -0.06, "19 Å": -0.02}}}, "run_times": ["search of the defect's forms with the learned potential PET-MAD (311 atoms): 195 s on 16 vCPUs (AMD EPYC).", "relaxation with r²SCAN, 4 runs (311 atoms): 142 to 829 s each on 16 vCPUs (AMD EPYC, Intel Xeon).", "single point with r²SCAN, 4 runs (311 atoms): 428 to 1,767 s each on 32 vCPUs (AMD EPYC, Intel Xeon).", "relaxations with a learned potential, and not DFT (311 atoms): 12 s on one shared H100.", "single point with HSE06 (311 atoms): 339 s on one H100.", "single point with HSE06 (311 atoms): 357 s on one H200.", "single point with LAK, 2 runs (311 atoms): 738 to 947 s each on 32 vCPUs (AMD EPYC).", "single point with PBEsol, 2 runs (311 atoms): 500 to 675 s each on 32 vCPUs (AMD EPYC)."]}